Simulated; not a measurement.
{"formula": "Sc4Mg3Pt", "space_group": "P4/mmm", "property": "magnetic ordering temperature, exchange couplings and magnons", "method": {"name": "r²SCAN linear response, with a classical Monte Carlo", "program": "The DFT code and UppASD 6.0.2"}, "notes": ["The spins are turned slightly, with all the electrons free to relax, and the energy is mapped on E = −Σ J e·e over pairs of unit vectors, so a positive J favours parallel spins.", "The Curie–Weiss temperature is much rougher than an ordering temperature, and can have the wrong sign where couplings compete.", "A coupling's neighbours are the number of such pairs that an atom of its first site has, on average.", "An element's sites are numbered as they come in the structure.", "The values leave out spin–orbit coupling."], "caution": "Some of these results are doubtful; see the notes after them.", "values": {"neel_temperature_K": 63, "mean_field_temperature_K": 87, "curie_weiss_temperature_K": 70, "model_keeps_the_order": true, "magnon_bandwidth_meV": 244, "fastest_magnon_speed_km_per_s": 18, "slowest_magnon_speed_km_per_s": 9.2, "mean_spins_with_what_they_induce_μB": {"Sc1": 0.41}, "chief_couplings": [{"pair": "Sc1–Sc1", "distance_Å": 3.45, "neighbours": 4, "spins": "parallel", "J_meV": 4.67}, {"pair": "Sc1–Sc1", "distance_Å": 3.9, "neighbours": 1, "spins": "opposed", "J_meV": 0.13}, {"pair": "Sc1–Sc1", "distance_Å": 4.87, "neighbours": 4, "spins": "parallel", "J_meV": -1.62}, {"pair": "Sc1–Sc1", "distance_Å": 5.2, "neighbours": 4, "spins": "opposed", "J_meV": -1.6}, {"pair": "Sc1–Sc1", "distance_Å": 6.89, "neighbours": 4, "spins": "parallel", "J_meV": 0.37}, {"pair": "Sc1–Sc1", "distance_Å": 7.71, "neighbours": 8, "spins": "parallel", "J_meV": 0.58}, {"pair": "Sc1–Sc1", "distance_Å": 7.92, "neighbours": 4, "spins": "opposed", "J_meV": 0.39}, {"pair": "Sc1–Sc1", "distance_Å": 8.64, "neighbours": 8, "spins": "opposed", "J_meV": 0.32}, {"pair": "Sc1–Sc1", "distance_Å": 13.17, "neighbours": 8, "spins": "opposed", "J_meV": -0.1}]}, "structure": {"cell": {"a": 3.446, "c": 14.575}, "sites": [["Sc", "2g", 0, 0, 0.1337], ["Sc", "2g", 0, 0, 0.397], ["Mg", "1c", 0.5, 0.5, 0], ["Mg", "2h", 0.5, 0.5, 0.263], ["Pt", "1d", 0.5, 0.5, 0.5]], "relaxed_in": "r²SCAN", "starting_structure": "a calculated one from the Alexandria database"}, "ground_state": {"method": "r²SCAN", "program": "dft", "energy_above_hull_meV_per_atom": 45, "magnetic_order": "antiferromagnetic", "kind_of_order_is_decided_in_this_method": false}, "notes_on_the_results": {"notes": ["In this calculation it is a metal.", "All of one atom's couplings add up to: Sc1 +22.4 meV. In such a sum each counts as positive where it favours this order. The model fades them out between 12 and 24 Å, and each sum is of the faded ones, though the chief couplings are given whole. In the model, parallel spins lie 2.2 meV per spin above this order, with the structure held.", "In the model this order is stable against every small turn, so no spiral, canting or other order lies lower.", "Moments this small change their size as they turn, which the model leaves out, so the temperatures may be wrong by a factor of two or more. Couplings that oppose this order cancel 38% of those that favour it. The Monte Carlo's figure is sensitive to errors in that share.", "The magnons are from linear spin-wave theory without anisotropy. The higher magnons would be broadened by the electrons' spin flips. The model holds these small moments at a fixed size, so its magnons may be far off.", "The response is on a k-mesh of 648 points, with a smearing of 0.1 eV.", "A metal's distant couplings converge slowly. In our test on 142 metals of up to 16 atoms, by the force theorem, a k-mesh 1.5 times as fine, with the couplings faded out by 36 Å, changed the mean-field temperature by a median 1%. It changed those stiffnesses and magnon speeds that we would give as values by a median 3%, and one in ten by over 14%, and it reversed the order's stability against small turns in 9 of the metals.", "The remaining notes are on the crystal's structure and ground state.", "The magnetic order is undecided, since the lowest states are too close to rank with confidence. DFT often gives a metal weak moments that the real one lacks, so this one's may not be real."]}, "run_times": {"this_property": ["r²SCAN single point (8 atoms, 98 k-points, spin-polarised, light settings): 11 s on 4 vCPUs (AMD EPYC).", "r²SCAN single point with exchange couplings (8 atoms, 648 k-points, spin-polarised): 16 min on 16 vCPUs (Intel Xeon).", "UppASD, classical Heisenberg Monte Carlo temperature scan with the model's ground state and spin waves (2 spins and 665 couplings per cell, supercells of some thousands of spins): 8.1 min on 2 vCPUs (AMD EPYC).", "Together these used 4.5 vCPU-hours."]}}